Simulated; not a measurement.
{"formula": "ZrNi", "space_group": "Cmcm", "property": "sound speeds, the Debye temperature, and rough estimates of the thermal conductivity", "method": {"name": "Christoffel's equation for sound, starting from the crystal as relaxed in vdW-DF2", "program": "VASP 6.6.1", "run_in": "vdW-DF2", "by_quantity": ["Debye temperature, longitudinal speed of sound, transverse speed of sound: vdW-DF2, from the elastic constants"], "in_general": "The elastic constants, from strained cells in the ground state's own method, give the speeds and the Debye temperature. Cahill's model gives the conductivity of a glass, and Slack's formula a rough one for the crystal, with no scattering calculated and the anharmonicity guessed from Poisson's ratio. In our test on 51 measured crystals, with r²SCAN's elastic constants, Slack's was typically off by a factor of 2.6, either way. The ground state's own program gives the stresses. Our own scripts fit the elastic constants to them, and apply the published formulas."}, "structure": {"cell": {"a": 3.389, "b": 10.16, "c": 4.146}, "sites": [["Zr", "4c", 0, 0.139, 0.25], ["Ni", "4c", 0, 0.4142, 0.25]], "relaxed_in": "vdW-DF2", "starting_structure": "a measured one from the Crystallography Open Database"}, "values": {"longitudinal_sound_speed_of_a_polycrystal_in_km/s": 4.91, "shear_sound_speed_of_a_polycrystal_in_km/s": 2.17, "Debye_mean_of_the_sound_speeds_in_km/s": 2.42, "highest_sound_speed_in_any_direction_in_km/s": 5.41, "lowest_sound_speed_in_any_direction_in_km/s": 1.22, "acoustic_impedance_of_a_polycrystal_in_MRayl": 34.3, "Debye_temperature_from_the_elastic_constants_in_K": 275, "least_lattice_thermal_conductivity_at_300_K_by_Cahill's_model_in_W/(m_K)": 0.69, "lattice_thermal_conductivity_at_300_K_by_Slack's_formula_in_W/(m_K)": null}, "notes_on_the_results": {"notes": ["Sound, from the elastic constants by VASP's vdW-DF2: in a polycrystal 4.91 km/s lengthwise and 2.17 in shear, from a bulk modulus of 124 GPa, a shear modulus of 32.9 GPa and a density of 6.97 g/cm³. Its acoustic impedance is 34.3 MRayl.", "The three waves' speeds in km/s are 4.81, 2.82 and 1.22 along a; 5.02, 3.03 and 1.22 along b; 4.98, 3.03 and 2.82 along c. Over all directions they range from 1.22 to 5.41.", "Debye temperature: 275 K, from a mean speed of 2.42 km/s, which is over the single crystal's directions and weights the slowest waves most.", "Cahill's model gives 0.69 W/(m K) at 300 K for the conductivity that its lattice would have as a glass, which is roughly the least that it could have.", "In vdW-DF2 it is a metal, whose electrons carry and scatter heat, so Slack's estimate is left out."]}, "run_times": {"this_calculation": ["The learned potential PET-OMat, finite-difference Hessian to precondition DFT's relaxation, 6 runs (4 atoms): 9 to 12 s each on 4 vCPUs (Intel Xeon), summing to 62 s.", "VASP, vdW-DF2 relaxation in a fixed cell for the elastic constants, 6 runs (4 atoms, 8,712 k-points): from 84 min (3 steps) to 1.8 h (4 steps) on 16 vCPUs, summing to 9.7 h.", "Together these used 156 vCPU-hours."]}}